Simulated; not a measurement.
{"formula": "BaMg2NiZn", "space_group": "P4/mmm", "property": "electric field gradients and quadrupole couplings", "method": {"name": "r²SCAN", "program": "our DFT code", "known_error": "In our tests on 74 crystals, none a known magnet or with a U, 83 quadrupole couplings lay typically 10% from the measured ones, but small ones can be far off, and in four salts with nearly degenerate d orbitals Fe's Mössbauer splittings were mostly 1.6 to 3 times too large."}, "notes": ["The gradients are for atoms at rest. Vzz is the tensor's principal value of largest size. A coupling is the size of eQVzz/h, for the isotope's tabulated quadrupole moment Q (Stone, IAEA, INDC(NDS)-0833, 2021).", "The gradient at Ni is less sure than the known error says. In our repeats of gradients over 0.3 × 10²¹ V/m² that passed our other checks, our DFT code's and VASP's sizes differed by over a quarter at 17 of 48 sites of Ni and 12 of 44 of Ir, against 4% of all others.", "The gradients are those of the magnetic state, whose order, uneven filling of the orbitals or slight distortion can give a site a gradient or an asymmetry that the structure's symmetry forbids. Where it makes a site's atoms differ, the largest is given. An NQR line leaves out the hyperfine field of that order, which would split it."], "caution": "Some of these results are doubtful; see the notes after them.", "structure": {"cell": {"a": 4.964, "c": 4.852}, "sites": [["Ba", "1a", 0, 0, 0], ["Mg", "2e", 0, 0.5, 0.5], ["Ni", "1d", 0.5, 0.5, 0.5], ["Zn", "1c", 0.5, 0.5, 0]], "relaxed_in": "r²SCAN", "starting_structure": "a calculated one from the Alexandria database"}, "values": {"sites": {"Ba": {"Vzz_1e21_V_per_m2": 0.52, "asymmetry": 0.0, "isotope": "137Ba", "quadrupole_coupling_size_MHz": 2.96, "highest_NQR_line_MHz": 1.48}, "Mg": {"Vzz_1e21_V_per_m2": -3.33, "asymmetry": 0.28, "isotope": "25Mg", "quadrupole_coupling_size_MHz": 16.0, "highest_NQR_line_MHz": 4.74}, "Ni": {"Vzz_1e21_V_per_m2": -1.06, "asymmetry": 0.0, "isotope": "61Ni", "quadrupole_coupling_size_MHz": 4.14, "highest_NQR_line_MHz": 2.07}, "Zn": {"Vzz_1e21_V_per_m2": -10.1, "asymmetry": 0.0, "Vzz_axis": "along c (towards a neighbouring Ni)", "isotope": "67Zn", "quadrupole_coupling_size_MHz": 29.7, "highest_NQR_line_MHz": 8.92}}}, "ground_state": {"method": "r²SCAN", "program": "our DFT code", "energy_above_hull_meV_per_atom": 103, "magnetic_order": "ferromagnetic"}, "notes_on_the_results": {"notes": ["At Ba, Mg and Ni, a coarser mesh of k-points may change the gradient by up to a quarter, or by 0.04 × 10²¹ V/m² where it is small.", "The remaining notes are on the crystal's structure and ground state.", "DFT often gives a metal weak moments that the real one lacks, so this one's may not be real."]}, "run_times": {"this_property": ["Our DFT code, r²SCAN single point with electric field gradients (5 atoms, 3,380 k-points, spin-polarised): 75 s on 16 vCPUs (AMD EPYC).", "Our DFT code, r²SCAN single point with electric field gradients (5 atoms, 1,458 k-points, spin-polarised): 73 s on 4 vCPUs (AMD EPYC).", "Together these used 25 vCPU-minutes."]}}